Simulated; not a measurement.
{"formula": "ZrWMo14", "space_group": "Cmmm", "property": "Bader charges", "method": {"name": "r²SCAN, with Bader's analysis of the density", "program": "our DFT code", "known_error": "In our tests on over 100 crystals, our DFT code's and VASP's mean charges of an element differed by 0.01 e in the median, and by about 0.3 e at most, in perchlorates, where our DFT code's match a calculation with all the electrons."}, "notes": ["Sites are numbered by element in the order of the structure's list, and are given only where an element's atoms differ by 0.05 e or more.", "A Bader charge is not an oxidation state: in a salt it's usually smaller, and in an alloy it also counts how the atoms share the space.", "Our own script averages the atoms' charges, and gives any maximum of the density on a bond between two like atoms of a non-metal or metalloid to those atoms.", "Electrons between the atoms, as in an electride, count as an atom's unless the density has a maximum there.", "The values leave out spin–orbit coupling."], "values": {"mean_charges_e": {"Zr": 1.22, "W": -0.3, "Mo": -0.07}, "charges_of_unlike_sites_e": {"Mo1": 0.04, "Mo2": -0.01, "Mo3": -0.19, "Mo4": -0.01, "Mo5": -0.04, "Mo6": -0.1}, "mean_basin_volumes_Å3": {"Zr": 12.7, "W": 17.8, "Mo": 16.0}}, "structure": {"cell": {"a": 6.34, "b": 8.972, "c": 8.969}, "sites": [["Zr", "2a", 0, 0, 0], ["W", "2b", 0.5, 0, 0], ["Mo", "2c", 0.5, 0, 0.5], ["Mo", "2d", 0, 0, 0.5], ["Mo", "4e", 0.25, 0.25, 0], ["Mo", "4f", 0.25, 0.25, 0.5], ["Mo", "8n", 0, 0.2509, 0.2521], ["Mo", "8o", 0.2529, 0, 0.2558]], "relaxed_in": "r²SCAN", "starting_structure": "a calculated one from the Alexandria database"}, "ground_state": {"method": "r²SCAN", "program": "our DFT code", "energy_above_hull_meV_per_atom": 19, "magnetic_order": "none"}, "run_times": {"this_property": ["Our DFT code, r²SCAN single point with Bader charges (16 atoms, 864 k-points): 37 s on 16 vCPUs (AMD EPYC)."]}}